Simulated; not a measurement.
{"formula": "RbKC2", "space_group": "Pnma", "property": "Bader charges", "method": {"name": "r²SCAN, with Bader's analysis of the density", "program": "our DFT code", "known_error": "In our tests on over 100 crystals, our DFT code's and VASP's mean charges of an element differed by 0.01 e in the median, and by about 0.3 e at most, in perchlorates, where our DFT code's match a calculation with all the electrons."}, "notes": ["A Bader charge is not an oxidation state: in a salt it's usually smaller, and in an alloy it also counts how the atoms share the space.", "Our own script averages the atoms' charges, and gives any maximum of the density on a bond between two like atoms of a non-metal or metalloid to those atoms.", "The remaining notes are on the crystal's structure and ground state.", "The gap in r²SCAN is typically 20 to 30% too narrow, by our tests."], "structure": {"cell": {"a": 7.84, "b": 5.776, "c": 8.954}, "sites": [["Rb", "4c", 0.0257, 0.25, 0.1787], ["K", "4c", 0.1393, 0.25, 0.5902], ["C", "8d", 0.2367, 0.6411, 0.3967]], "relaxed_in": "r²SCAN", "starting_structure": "a calculated one from the Materials Cloud three-dimensional crystals database, as copied in the data set Massive Atomic Diversity"}, "values": {"mean_charges_e": {"Rb": 0.81, "K": 0.8, "C": -0.81}, "mean_basin_volumes_Å3": {"Rb": 30.7, "K": 22.1, "C": 24.2}}, "ground_state": {"method": "r²SCAN", "program": "our DFT code", "energy_above_hull_meV_per_atom": 186, "magnetic_order": "none"}, "run_times": {"this_property": ["Our DFT code, r²SCAN single point with Bader charges (16 atoms, 120 k-points): 20 s on 4 vCPUs (AMD EPYC)."]}}